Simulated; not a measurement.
{"formula": "Pb3O4", "space_group": "P4_2/mbc", "property": "an insulator's optical gap, which is its quasiparticle gap less the exciton's binding", "method": {"name": "G₀W₀ with the Wannier–Mott model, starting from the crystal as relaxed in r²SCAN", "program": "dft", "as_run": ["Optical gap by G₀W₀, with the Wannier–Mott model in place of the Bethe–Salpeter equation, in the DFT code, from r²SCAN's states on its structure from r²SCAN. Spin–orbit coupling, phonons and the ions' screening are left out."], "by_quantity": ["optical gap: G₀W₀ and the Wannier–Mott model, for the lowest exciton, which may be dark or indirect; with the binding by the Wannier–Mott model"], "in_general": "The lowest singlet exciton's binding energy is taken off G₀W₀'s gap from r²SCAN, which copper can make 1 eV too low. Spin–orbit coupling, phonons and the ions' screening are left out. The result missed 45 measured optical gaps above 3 eV by 0.4 eV on average, against HSE06's 0.8. It was 0.3 eV too high in d⁰ and f⁰ oxides under 5 eV, probably partly because our basis is incomplete, and averaged 0.3 too low above 5 eV. The DFT code calculates the quasiparticle levels and solves the equation. Our own scripts extrapolate both in k-points and basis, subtract the binding from the gap, and use the Wannier–Mott formula for an exciton that is too wide.", "caveats": ["No parameter was fitted to measurement, but r²SCAN is G₀W₀'s usual start here because it came nearest to measured gaps in tests, which may have included this crystal."]}, "notes": ["Optical gap by G₀W₀, with the Wannier–Mott model in place of the Bethe–Salpeter equation, in the DFT code, from r²SCAN's states on its structure from r²SCAN. Spin–orbit coupling, phonons and the ions' screening are left out."], "caution": "Some of these results are doubtful; see the notes after them.", "structure": {"cell": {"a": 8.902, "c": 6.631}, "sites": [["Pb", "4d", 0, 0.5, 0.25], ["Pb", "8h", 0.1453, 0.1641, 0], ["O", "8g", 0.3289, 0.8289, 0.25], ["O", "8h", 0.0945, 0.6342, 0]], "relaxed_in": "r²SCAN", "starting_structure": "a measured one from the Crystallography Open Database"}, "values": {"optical_gap_by_G₀W₀_and_the_Wannier–Mott_model_in_eV": "2.36 (with the binding by the Wannier–Mott model)", "energy_of_the_lowest_direct_exciton_by_G₀W₀_and_the_Wannier–Mott_model_in_eV": 2.44, "excess_of_the_least_direct_gap_over_the_band_gap_by_G₀W₀_before_the_exciton_in_eV": 0.08, "binding_energy_of_the_exciton_that_the_optical_gap_counts_in_eV": "0.15 (by the Wannier–Mott model)", "band_gap_by_G₀W₀_before_the_exciton_in_eV": 2.51, "is_found_to_have_a_dark_or_weak_lowest_exciton_with_no_bright_line_within_0.4_eV_(counted_as_no_if_its_brightness_isn't_calculated)": false}, "notes_on_the_results": {"notes": ["Band gap by G₀W₀: 2.51 eV, indirect, from M to Γ. The least direct gap is 2.59 eV, at Γ.", "The exciton is too wide for the equation's k-meshes, so its binding there isn't settled. The Wannier–Mott model stands in, with r²SCAN's masses and an electronic permittivity of 5.26 by perturbation theory. It gives a binding energy of 0.15 eV. The exciton's brightness isn't calculated.", "Optical gap: 2.36 eV, with a numerical error of about 0.09 eV. The binding energy is taken off the band gap, which lies a little under the least direct one.", "Spin–orbit coupling narrows r²SCAN's gap by 0.04 eV, which isn't included."], "on_the_method": {"caveats": ["The exciton is too wide for the equation's k-meshes, so its binding there isn't settled. The Wannier–Mott model stands in, with r²SCAN's masses and an electronic permittivity of 5.26 by perturbation theory. It gives a binding energy of 0.15 eV."], "uncertainty_of_the_calculation": {"optical gap": "0.09 eV"}}}, "run_times": {"this_calculation": ["G₀W₀@r²SCAN quasiparticle energies with their ground state, 3 runs (28 atoms): from 24 s (8 k-points, 1,325 bands, 100 eV screening cutoff) to 94 s (2 k-points, 2,709 bands, 165 eV screening cutoff) on 16 vCPUs, summing to 2.6 min.", "G₀W₀@r²SCAN quasiparticle energies with their ground state, 2 runs (28 atoms, 2 k-points): 30 s (1,325 bands, 100 eV screening cutoff) and 75 s (1,464 bands, 105 eV screening cutoff) on 4 vCPUs (AMD EPYC).", "G₀W₀@r²SCAN quasiparticle energies with their ground state (28 atoms, 2 k-points, 5,182 bands, 260 eV screening cutoff): 4.1 min on 60 vCPUs (Intel Xeon).", "r²SCAN single point with band energies (28 atoms, 16 k-points, bands at 2 k-points): 15 s on 4 vCPUs (Intel Xeon 6975P-C).", "r²SCAN single point with band energies, 2 runs (28 atoms, 72 k-points): 7 s (bands at 8 k-points) and 13 s (bands at 53 k-points) on 16 vCPUs (AMD EPYC).", "r²SCAN DFPT permittivity and Born charges with their ground state (28 atoms, 54 k-points, 360-point k-mesh for the field's response in a reduced basis): 9.6 min on 16 vCPUs (AMD EPYC).", "BSE@r²SCAN singlet and triplet excitons with their ground state and RPA screening, 4 runs (28 atoms, 18 valence and 3 conduction bands, 422 empty bands in the screening, 50 eV screening cutoff): from 60 s (3×3×3 k-mesh) to 5.6 min (36 k-points) on 16 vCPUs (AMD EPYC), summing to 13 min.", "r²SCAN+SOC single point with band energies (28 atoms, 16 k-points, with a search for the band edges over many further k-points): 21 s on 16 vCPUs (AMD EPYC).", "Together these used 11 vCPU-hours."]}}